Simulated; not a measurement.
{"formula": "Tl2U2Se5", "space_group": "Cmce", "property": "magnetic ground state among collinear orders", "method": {"name": "r²SCAN+rVV10", "program": "dft", "known_error": "On compounds of Ce, Yb and the actinides in our tests, it told rightly whether a magnet has a net moment or is an antiferromagnet in 29 of 41, and gave moments to 30 of 43 that have no magnetic order. Its competing phases and elements may have used any of our builds. Put on one zero, their energies agreed within 0.13 meV per atom in nine of ten, but about one magnetic run in fifty ended in another state."}, "notes": ["The moments are spins alone, and a site's is that within a sphere whose radius is about 0.4 of its atom's shortest bond.", "A label such as Se1 counts that element's sites, in the structure's order.", "A partly filled 5f shell has several states in r²SCAN, and a calculation can end in one that is up to 0.1 eV per atom above the lowest, with another gap and another ranking of the magnetic orders.", "The moments on uranium are the spins alone, without the orbital moment, which opposes the spin and is usually as large or larger. The real moments on uranium, and their order, may be quite different, or they may vanish.", "r²SCAN puts the filled 5f levels of uranium too high and the empty ones too low, so the real gap may be much wider than r²SCAN's. The ground state leaves out spin–orbit coupling, which may narrow or close its gap."], "caution": "Some of these results are doubtful; see the notes after them.", "structure": {"cell": {"a": 15.915, "b": 7.923, "c": 7.924}, "sites": [["Tl", "8d", 0.2023, 0, 0], ["U", "8f", 0, 0.1598, 0.3401], ["Se", "4a", 0, 0, 0], ["Se", "16g", 0.1143, 0.1464, 0.646]], "relaxed_in": "r²SCAN+rVV10", "starting_structure": "a calculated one from the Open Quantum Materials Database"}, "values": {"magnetic_order": "ferromagnetic", "kind_of_order_is_decided_in_this_method": false, "net_moment_μB_per_formula_unit": 4.0, "magnetisation_T": 0.19, "site_moments_μB": {"U": 2.0, "Se1": -0.07, "Se2": -0.08}, "list_of_orders": [{"order": "spins opposed in none of the U–U pairs at 3.58 Å, half at 4.21 Å, all at 5.96 Å and half at 8.08 Å", "energy_meV_per_magnetic_atom": -48}, {"order": "spins opposed in all of the U–U pairs at 3.58 Å, half at 4.21 Å, none at 5.96 Å and half at 8.08 Å", "energy_meV_per_magnetic_atom": -45}, {"order": "spins opposed in none of the U–U pairs at 3.58 Å, all at 4.21 Å, none at 5.96 Å and none at 8.08 Å", "energy_meV_per_magnetic_atom": -43}, {"order": "spins opposed in none of the U–U pairs at 3.58 Å, all at 4.21 Å, none at 5.96 Å and all at 8.08 Å", "energy_meV_per_magnetic_atom": -43}, {"order": "parallel spins", "energy_meV_per_magnetic_atom": 0}]}, "ground_state": {"method": "r²SCAN+rVV10", "program": "dft", "energy_above_hull_meV_per_atom": 9}, "notes_on_the_results": {"notes": ["By their coarse meshes of k-points, the list's energies can be several meV off.", "The magnetic order is undecided, since the states that were compared may fill their orbitals differently. The values are for the one that ends lowest. The pairs that Se bridges at over 140° are U–Se–U at 5.96 Å (180°).", "This is the lowest state found from 12 collinear starts. The list's distances and energies, per U, are from rougher runs with fewer k-points, on the structure relaxed from parallel spins. With the two compared states relaxed and with the full k-points, the best other state lies 7.9 meV per U higher. The list leaves out further states, from −2.5 up. In the list, the state at 0 is a metal.", "The rougher runs and the final ones disagree by far more than their k-points explain, so they probably reached different fillings of the orbitals. So the differences from parallel spins in the list aren't couplings of the spins, and the order is in doubt.", "Its bands and formation energy have no values with spin–orbit coupling, since the further runs for that didn't find the crystal's gap again, even without the coupling.", "The sizes of their spin moments in μB with the coupling, and in brackets without it, are: U 1.87 (2.01), net 3.78 (4.00) per formula unit."]}}